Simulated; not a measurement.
{"formula": "ErSi", "space_group": "Pnma", "property": "optical response and colour of a metal", "method": {"name": "r²SCAN", "program": "our DFT code", "known_error": "In our tests on 21 metals, its reflectance near 633 nm missed the measured one by 4 percentage points in the median, but by 19 to 28 in copper, TiN and AuAl₂, and in an earlier test by 38 in VN."}, "notes": ["The spectrum is that of independent particles, without local fields or spin–orbit coupling. The free electrons' damping isn't calculated, but taken as 0.1 eV. The transitions between bands are smeared by 0.1 eV, and their lifetimes, which would smooth peaks and dips, are left out.", "A reflectance is a flat surface's at normal incidence, and the colour is that of its mirror reflection in daylight. They and ε are means over polarisations. The film is free-standing and has that mean ε, and the sunlight is AM1.5G. The sphere is far smaller than the wavelength, and a value for a range is a mean over photon energy. The dip is the lowest clear local minimum from 390 to 750 nm, and its place is only rough.", "The 4f electrons of Er are held in the core, so every transition from or to them is missing.", "The lowest plasmon is taken as the first energy at which ε₁ rises through zero with an ε₂ under 2, or under 5 if that zero is sharp. The strongest peak of energy loss can lie far higher. Over 8 eV ε₁ often grazes zero, so the plasmon can be many eV wide, and another zero could have counted. Its energy hasn't been tested against measurement.", "The remaining notes are on the crystal's structure and ground state.", "Er is calculated as trivalent, with its 4f electrons held in the core, so their moment and levels are left out. Its PAW file is pslibrary's, regenerated with an added f projector that was set by agreement with VASP."], "values": {"unscreened_plasma_energy_of_free_electrons_eV": 3.77, "least_unscreened_plasma_energy_over_polarisations_eV": 2.47, "polarisation_of_plasmon_and_onset": "along b", "lowest_plasmon_eV": 15.38, "interband_onset_eV": null, "reflectance_percent": {"450 nm": 46, "550 nm": 44, "633 nm": 42, "650 nm": 43}, "permittivity_at_633_nm": {"ε1": 7.5, "ε2": 13}, "dip_in_reflectance": {"wavelength_nm": 600, "reflectance_percent": 41}, "interband_ε2": {"0.5 eV": 13, "0.75 eV": 21, "1 eV": 24, "1.25 eV": 16, "1.5 eV": 14, "2 eV": 13, "3 eV": 15, "5 eV": 10}, "colour_CIELAB": {"L*": 72, "a*": -1, "b*": -3, "C*": 3}, "sunlight_absorbed_by_an_opaque_piece_percent": 52, "daylight_through_a_10_nm_film_percent": 29, "width_of_hyperbolic_range_eV": 0.21, "absorption_of_a_small_sphere_in_water_um2_per_um3": {"400 to 700 nm": 12, "700 to 1350 nm": 6.9}, "mean_interband_ε2_from_800_to_2500_nm": 18}, "structure": {"cell": {"a": 7.8, "b": 3.796, "c": 5.622}, "sites": [["Er", "4c", 0.1791, 0.25, 0.115], ["Si", "4c", 0.0384, 0.25, 0.6301]], "relaxed_in": "r²SCAN", "starting_structure": "a calculated one from the Materials Project"}, "ground_state": {"method": "r²SCAN", "program": "our DFT code", "energy_above_hull_meV_per_atom": 0, "magnetic_order_without_4f_moments": "none"}, "notes_on_the_results": {"notes": ["The free electrons' plasma energy is 3.77 eV (2.5 along a, 5.4 along b and 2.7 along c). The plasmon is given for light polarised along b, where the crystal conducts best. That polarisation's ε₁ first rises through zero at 1.64 eV, but with an ε₂ of 14 that is too damped to count as a plasmon. The lowest zero that is sharp, or has little loss, is the plasmon at 15.38 eV.", "Up to 8 eV, the mean ε₂ of the transitions between bands has local peaks of 27 at 0.9 eV and 16 at 2.6 eV. For light polarised along b, the ε₂ of the transitions between bands is already over 1 at 0.3 eV, the lowest energy that is looked at, so no onset is given. A clear window, in which it stays under 1 just above the plasmon, is looked for only where the plasmon lies under 5 eV.", "At 633 nm, depending on the polarisation, it reflects 43% along a, 41% along b and 43% along c, a contrast of 2 points.", "The absorption of a small sphere of it in water has no strong, clear peak between 0.5 and 5 eV, but rises to 48 μm² per μm³ by 5 eV. The sphere's plasmon needs ε₁ near −3.5 and a small ε₂.", "From 0.55 eV to 0.76 eV the crystal is hyperbolic: ε₁ is negative for one polarisation and positive for another, and in both larger in size than ε₂. The loss matters least at 0.66 eV, where ε is 19 + 14i along a, −49 + 22i along b and 29 + 25i along c. Its lower end is set by the positive ε₁, and just beyond it ε is 19 + 19i along c. Its upper end is set by the positive ε₁, and just beyond it ε is 21 + 22i along a."]}, "run_times": {"this_property": ["Our DFT code, r²SCAN single point with independent-particle optics (8 atoms, 360 k-points, 68 empty bands): 24 min on 4 vCPUs (AMD EPYC)."]}}